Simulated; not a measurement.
{"property": "hyperfine couplings of a paramagnetic defect, as ESR and ENDOR would see them", "host": "bixbyite Y₂O₃", "formula": "Y2O3", "defect": "N on a site of O next to N on a site of O", "symbol": "N_O–N_O", "charge": 1, "spin_S": "1/2", "method": "Every coupling is calculated by DFT, and not measured, in the plane-wave PAW program VASP 6.6.1 (a patched build), with the tensors as in Szász, Hornos, Marsman and Gali (Phys. Rev. B 88, 075202). Each is under its method's name: the screened hybrid HSE06; DD-PBE0, an unscreened hybrid with a share of 1/ε∞ = 0.267 of exact exchange (with ε∞ from r²SCAN in our DFT code); the meta-GGA r²SCAN; or the GGA PBEsol. With less exact exchange a trapped carrier tends to spread further. The cell has 160 sites, on r²SCAN's lattice from our DFT code, with the Γ point alone, a cutoff of 400 eV and the PAW files N, O and Y_sv. The starting structure and the spin came from an earlier search over sites, shapes and spins, in r²SCAN and HSE06 in our DFT code. HSE06 relaxed it at that spin, aiming at forces under 0.05 eV/Å. Each method was then made self-consistent at that one structure and spin, from HSE06's orbitals. The contact term includes VASP's perturbative term for the core's polarisation at N and O, which VASP finds with a GGA's potential in every method. It leaves out the frozen core's polarisation at Y. The calculation is scalar-relativistic, with no spin–orbit coupling, and so has no g shift and no orbital term. It has no vibrations either. Nuclear spins, moments and abundances are from EasySpin's table, after Stone (IAEA INDC(NDS)-0658 and 0650).", "lab_check": "For nuclei other than transition-metal guests' own, the method passed its check against 73 measured couplings of 45 centres: HSE06's median error in a coupling's size was 7%, with 65 within 30%. DD-PBE0's was 7%, r²SCAN's 10% and PBEsol's 19%. HSE06's median error in 16 measured quadrupole couplings' sizes was 8%, and 58 of 71 centres had the point group of their source's model. Signs weren't checked, and many of the measured values were read from abstracts or from others' tables. Another 8 measured centres have no finished calculation.", "known_error": "In tests in HSE06 on a few centres, the largest coupling of the atom with the most spin changed by up to 7% in a cell twice as large (5 centres, in SiC, AlN, Si₃N₄ and HfO₂), by up to 3% with a higher cutoff and finer grids (9 centres), and by under 1% when relaxed further (10). In the first two of those tests, weaker couplings changed by up to 11% and 6%. All of those were at the Γ point. For five more centres in smaller cells of InGaZnO₄, In₂O₃ and ZnO, three of them at a mean-value point, the higher cutoff and finer grids changed none by over 4%. In narrower gaps the spin reaches further, and the errors are larger: for Se⁺ in Si, in PBEsol, 512 sites on a mesh changed the nearest Si's coupling by about 20%, and a weaker one by over a factor of two. Each PAW file was tested on a few small radicals or free ions, against all-electron X2C in PySCF in the same functional, with the coupling's operator by our own code. Each isotope below has VASP's error in a for the worst test with s-like spin, and for the worst with pure p or d spin, whose a comes from polarisation alone, where there was such a test. Those errors are percentages of the all-electron HSE06 value, and a positive one lies on the side away from zero. With p or d spin, much of r²SCAN's and PBEsol's difference from HSE06 in a is this error in the core's treatment, so b and the atoms' spins compare the functionals more fairly. The field gradients weren't tested in that way. Quadrupole couplings of B, Zn, Ga, Ge and In may be somewhat off. Searching 61 defects again, with three times the random moves, found a lower state at 7 of their 183 stable charges (4%).", "definitions": "Couplings are for H = S·A·I, with the state's whole spin S, and include the sign of the isotope's magnetic moment. The isotropic part a is the contact term. The axial part b is half of the dipolar principal value of largest size, so an axial tensor has a + 2b along its axis and a − b across it. At g = 2, 28.0 MHz splits a line by 1 mT. Vzz is the electric field gradient's principal value of largest size, and η is |Vxx − Vyy|/|Vzz|. In the methods other than HSE06, b and Vzz are from the principal values whose axes lie nearest to HSE06's. An atom's spin is the net spin, in electrons, of all the space that is nearer to it than to any other atom, so a vacancy's is shared among its neighbours. The parts by angular momentum are those within its PAW sphere, which misses much of a diffuse orbital and can take in some of a neighbour's. Places are in Å from the defect's middle. They and the axes are in the Cartesian frame of the primitive cell below. A small v is a vacancy.", "structure_in_HSE06": {"in_words": "One N lies 0.92 Å from a 4-fold site of O, with 1 N at 1.38 Å and 3 Y at 2.27 to 2.48 Å. One N lies 0.92 Å from a 4-fold site of O, with 1 N at 1.38 Å and 3 Y at 2.27 to 2.48 Å. Those two atoms are 1.38 Å apart.", "atoms_as_element_x_y_z_spin": ["N 0.46 0.52 0.00 0.44", "N -0.46 -0.52 0.00 0.44", "Y 0.00 0.00 -2.17 0.00", "Y 0.06 -2.63 1.14 0.02", "Y -0.06 2.63 1.14 0.02", "Y -2.64 -0.28 1.15 0.02", "Y 2.64 0.29 1.15 0.02", "O -1.38 -1.62 2.59 0.00", "O 1.38 1.62 2.59 0.00", "O 1.54 -1.29 2.23 0.00", "O -1.54 1.30 2.23 0.00"]}, "spin_on_all_atoms_by_element": {"HSE06": {"N": 0.89, "O": 0.02, "Y": 0.09}, "DD-PBE0": {"N": 0.89, "O": 0.02, "Y": 0.08}, "r²SCAN": {"N": 0.88, "O": 0.03, "Y": 0.09}, "PBEsol": {"N": 0.85, "O": 0.04, "Y": 0.11}}, "isotopes": {"¹⁴N": {"I": "1", "γ/2π_MHz/T": 3.078, "Q_barn": 0.02044, "natural_abundance_percent": 99.632, "tests_on_radicals": {"with s-like spin": {"all_electron_a_in_HSE06_MHz": 127, "VASP's_error_percent": {"HSE06": 2, "r²SCAN": 13, "PBEsol": 5}}, "with pure p spin": {"all_electron_a_in_HSE06_MHz": 26.2, "VASP's_error_percent": {"HSE06": 6, "r²SCAN": 67, "PBEsol": 22}}, "VASP's_error_in_b_in_HSE06_percent": 3}}, "⁸⁹Y": {"I": "1/2", "γ/2π_MHz/T": -2.095, "natural_abundance_percent": 100.0, "tests_on_radicals": {"with pure d spin": "none", "with s-like spin": {"all_electron_a_in_HSE06_MHz": -782, "VASP's_error_percent": {"HSE06": 3, "r²SCAN": 4, "PBEsol": 3}}, "VASP's_error_in_b_in_HSE06_percent": 8}}, "¹⁷O": {"I": "5/2", "γ/2π_MHz/T": -5.774, "Q_barn": -0.0256, "natural_abundance_percent": 0.038, "tests_on_radicals": {"with s-like spin": {"all_electron_a_in_HSE06_MHz": -275, "VASP's_error_percent": {"HSE06": 3, "r²SCAN": 15, "PBEsol": 6}}, "with pure p spin": {"all_electron_a_in_HSE06_MHz": -58.8, "VASP's_error_percent": {"HSE06": 5, "r²SCAN": 69, "PBEsol": 19}}, "VASP's_error_in_b_in_HSE06_percent": 2}}}, "about_the_shells": "No symmetry was imposed on the runs. The approximate point group has those of the crystal's operations that keep the nearby atoms within 0.07 Å (0.2 Å in a flexible network, if its bonds match), and the main spins and their couplings within 15%, in HSE06 or on a mesh if one was run. Spins and tensors are averaged over it, since the supercell and its k-point often have less symmetry than the defect. Where they split like nuclei by more than that, the group found is too low. A shell is the nuclei of one element that lie about as far from the defect's middle and whose principal values match within about 5% of the largest, by symmetry or by chance. Its values are their mean, and its place, neighbours and axis are those of one of them. Only the defect's own atoms, those with the most spin and the most strongly coupled are given, and none that lies nearly as close to the defect's image in the next cell. The values are for one frozen structure, whose spin can be gathered on fewer atoms than ESR finds. A real centre that hops or tunnels between like distortions shows their average, and one on another of the host's sites may differ.", "approximate_point_group": "C2", "shells": [{"nucleus": "¹⁴N", "count": 2, "role": "the defect's own and the one with the most spin in HSE06", "place_Å": "0.46 0.52 0.00", "neighbours": "1 N at 1.38 Å and 3 Y at 2.27 to 2.48 Å", "spin_on_each_atom": {"HSE06": 0.445, "DD-PBE0": 0.446, "r²SCAN": 0.442, "PBEsol": 0.424}, "spin_in_its_sphere_in_HSE06": {"s": 0.01, "p": 0.277}, "isotropic_a_MHz": {"HSE06": 12.9, "DD-PBE0": 13.2, "r²SCAN": 25.4, "PBEsol": 6.88}, "core's_part_of_a_in_HSE06_MHz": -21.8, "axial_b_MHz": {"HSE06": 21.8, "DD-PBE0": 21.9, "r²SCAN": 21.9, "PBEsol": 19.9}, "principal_values_in_HSE06_MHz": [56.4, -9.63, -8.08], "axis_of_b_in_HSE06": "0.74 -0.67 0.00", "quadrupole_coupling_eQVzz/h_MHz": {"HSE06": -4.29, "DD-PBE0": -4.32, "r²SCAN": -4.3, "PBEsol": -3.96}, "η_in_HSE06": 0.43}, {"nucleus": "⁸⁹Y", "count": 4, "place_Å": "-0.06 2.63 1.14", "from_the_nearest_atom_with_the_most_spin_Å": 2.46, "neighbours": "5 O at 2.23 to 2.30 Å and 1 N at 2.46 Å", "spin_on_each_atom": {"HSE06": 0.023, "DD-PBE0": 0.022, "r²SCAN": 0.023, "PBEsol": 0.026}, "spin_in_its_sphere_in_HSE06": {"s": 0.004, "p": 0.015, "d": 0.016, "f": 0.003}, "isotropic_a_MHz": {"HSE06": -22.7, "DD-PBE0": -22.7, "r²SCAN": -23.7, "PBEsol": -23.3}, "axial_b_MHz": {"HSE06": -2.56, "DD-PBE0": -2.57, "r²SCAN": -2.77, "PBEsol": -2.66}, "principal_values_in_HSE06_MHz": [-27.9, -20.2, -20.1], "axis_of_b_in_HSE06": "-0.14 0.79 0.60"}, {"nucleus": "⁸⁹Y", "count": 1, "place_Å": "0.00 0.00 -2.17", "from_the_nearest_atom_with_the_most_spin_Å": 2.27, "neighbours": "4 O at 2.25 Å and 2 N at 2.27 Å", "spin_on_each_atom": {"HSE06": -0.004, "DD-PBE0": -0.004, "r²SCAN": -0.004, "PBEsol": 0.003}, "spin_in_its_sphere_in_HSE06": {"s": -0.001, "p": -0.006, "d": -0.008, "f": 0.002}, "isotropic_a_MHz": {"HSE06": 5.5, "DD-PBE0": 5.63, "r²SCAN": 5.93, "PBEsol": 4.87}, "axial_b_MHz": {"HSE06": -0.23, "DD-PBE0": -0.23, "r²SCAN": -0.18, "PBEsol": -0.11}, "principal_values_in_HSE06_MHz": [5.83, 5.63, 5.05], "axis_of_b_in_HSE06": "0.00 0.00 1.00"}, {"nucleus": "¹⁷O", "count": 4, "place_Å": "-1.05 4.13 2.47", "from_the_nearest_atom_with_the_most_spin_Å": 4.63, "neighbours": "4 Y at 2.23 to 2.34 Å", "spin_on_each_atom": {"HSE06": 0.004, "DD-PBE0": 0.004, "r²SCAN": 0.005, "PBEsol": 0.006}, "spin_in_its_sphere_in_HSE06": {"p": 0.004}, "isotropic_a_MHz": {"HSE06": -2.43, "DD-PBE0": -2.4, "r²SCAN": -2.89, "PBEsol": -2.78}, "core's_part_of_a_in_HSE06_MHz": 0.54, "axial_b_MHz": {"HSE06": -0.73, "DD-PBE0": -0.71, "r²SCAN": -0.86, "PBEsol": -0.98}, "principal_values_in_HSE06_MHz": [-3.89, -1.73, -1.67], "axis_of_b_in_HSE06": "0.70 -0.52 -0.50", "quadrupole_coupling_eQVzz/h_MHz": {"HSE06": -0.83, "DD-PBE0": -0.84, "r²SCAN": -0.92, "PBEsol": -0.82}, "η_in_HSE06": 0.57}, {"nucleus": "¹⁷O", "count": 2, "place_Å": "1.39 -1.64 -2.82", "from_the_nearest_atom_with_the_most_spin_Å": 3.56, "neighbours": "4 Y at 2.25 to 2.32 Å", "spin_on_each_atom": {"HSE06": 0.002, "DD-PBE0": 0.002, "r²SCAN": 0.002, "PBEsol": 0.003}, "spin_in_its_sphere_in_HSE06": {"p": 0.001}, "isotropic_a_MHz": {"HSE06": -0.24, "DD-PBE0": -0.23, "r²SCAN": -0.36, "PBEsol": -0.2}, "core's_part_of_a_in_HSE06_MHz": 0.17, "axial_b_MHz": {"HSE06": 0.37, "DD-PBE0": 0.37, "r²SCAN": 0.42, "PBEsol": 0.39}, "principal_values_in_HSE06_MHz": [-0.92, 0.5, -0.3], "quadrupole_coupling_eQVzz/h_MHz": {"HSE06": -0.59, "DD-PBE0": -0.6, "r²SCAN": -0.65, "PBEsol": -0.61}, "η_in_HSE06": 0.59}, {"nucleus": "¹⁷O", "count": 2, "place_Å": "1.54 -1.29 2.23", "from_the_nearest_atom_with_the_most_spin_Å": 3.07, "neighbours": "4 Y at 2.21 to 2.34 Å", "spin_on_each_atom": {"HSE06": -0.001, "DD-PBE0": -0.001, "r²SCAN": -0.001, "PBEsol": -0.001}, "spin_in_its_sphere_in_HSE06": {"p": -0.001}, "isotropic_a_MHz": {"HSE06": 0.6, "DD-PBE0": 0.63, "r²SCAN": 0.75, "PBEsol": 0.39}, "core's_part_of_a_in_HSE06_MHz": -0.09, "axial_b_MHz": {"HSE06": -0.19, "DD-PBE0": -0.18, "r²SCAN": -0.15, "PBEsol": -0.19}, "principal_values_in_HSE06_MHz": [0.85, 0.71, 0.23], "axis_of_b_in_HSE06": "0.47 -0.51 0.72", "quadrupole_coupling_eQVzz/h_MHz": {"HSE06": 0.56, "DD-PBE0": 0.57, "r²SCAN": 0.65, "PBEsol": 0.56}, "η_in_HSE06": 0.63}, {"nucleus": "¹⁷O", "count": 2, "place_Å": "3.79 1.58 -0.39", "from_the_nearest_atom_with_the_most_spin_Å": 3.52, "neighbours": "4 Y at 2.23 to 2.35 Å", "spin_on_each_atom": {"HSE06": 0.002, "DD-PBE0": 0.002, "r²SCAN": 0.002, "PBEsol": 0.002}, "spin_in_its_sphere_in_HSE06": {"p": 0.001}, "isotropic_a_MHz": {"HSE06": -0.27, "DD-PBE0": -0.26, "r²SCAN": -0.35, "PBEsol": -0.3}, "core's_part_of_a_in_HSE06_MHz": 0.1, "axial_b_MHz": {"HSE06": -0.26, "DD-PBE0": -0.26, "r²SCAN": -0.3, "PBEsol": -0.28}, "principal_values_in_HSE06_MHz": [-0.78, -0.05, 0.04], "axis_of_b_in_HSE06": "0.86 0.46 0.22", "quadrupole_coupling_eQVzz/h_MHz": {"HSE06": 0.78, "DD-PBE0": 0.79, "r²SCAN": 0.84, "PBEsol": 0.76}, "η_in_HSE06": 0.21}, {"nucleus": "¹⁷O", "count": 2, "place_Å": "1.38 1.62 2.59", "from_the_nearest_atom_with_the_most_spin_Å": 2.97, "neighbours": "4 Y at 2.24 to 2.33 Å", "spin_on_each_atom": {"HSE06": -0.001, "DD-PBE0": -0.001, "r²SCAN": -0.002, "PBEsol": -0.001}, "spin_in_its_sphere_in_HSE06": {"p": -0.001}, "isotropic_a_MHz": {"HSE06": 0.57, "DD-PBE0": 0.59, "r²SCAN": 0.79, "PBEsol": 0.43}, "core's_part_of_a_in_HSE06_MHz": -0.13, "axial_b_MHz": {"HSE06": -0.12, "DD-PBE0": -0.12, "r²SCAN": -0.1, "PBEsol": -0.14}, "principal_values_in_HSE06_MHz": [0.71, 0.68, 0.33], "axis_of_b_in_HSE06": "0.54 0.41 0.74", "quadrupole_coupling_eQVzz/h_MHz": {"HSE06": -1.11, "DD-PBE0": -1.12, "r²SCAN": -1.21, "PBEsol": -1.08}, "η_in_HSE06": 0.41}], "agreement_between_methods": {"about": "Each is against HSE06. The overlap is 1 − Σ|s − s′|/Σ(|s| + |s′|) over all atoms, and is 1 where their spins are the same. The counts and the mean are over the shells above that have a principal value of 5 MHz or more in HSE06, and the mean is of the changes' sizes, in the principal value whose axis lies nearest to that of HSE06's largest. DD-PBE0 has nearly HSE06's share of exact exchange in this host, so their agreement is little test.", "DD-PBE0": {"overlap_of_the_atoms'_spins": 1.0, "shells_with_the_same_sign_of_a": "3 of 3", "same_strongest_shell": true, "mean_change_in_the_largest_principal_value_percent": 1}, "r²SCAN": {"overlap_of_the_atoms'_spins": 0.99, "shells_with_the_same_sign_of_a": "3 of 3", "same_strongest_shell": true, "mean_change_in_the_largest_principal_value_percent": 11}, "PBEsol": {"overlap_of_the_atoms'_spins": 0.96, "shells_with_the_same_sign_of_a": "3 of 3", "same_strongest_shell": true, "mean_change_in_the_largest_principal_value_percent": 12}}, "host_crystal": {"space_group": "Ia-3", "primitive_cell_Å": ["5.3045 5.3045 5.3045", "5.3045 -5.3045 -5.3045", "-5.3045 5.3045 -5.3045"], "supercell_matrix": [[-1, 1, 0], [0, -1, 1], [1, 2, 1]], "nearest_image_Å": 15}, "run_times": ["a rough start in PBEsol or PBEsol+U, an HSE06 relaxation, and the couplings in HSE06 and then in the three other methods, in VASP (160 atoms): 7,024 s on 32 vCPUs (AMD EPYC)."]}